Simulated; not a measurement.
{"formula": "Ni8In2As", "space_group": "P4/mmm", "property": "magnetic moments under pressure", "method": {"name": "r²SCAN, from cells of slightly less and more volume with the shape and atoms relaxed, at 0 K", "program": "dft", "known_error": "In our tests of r²SCAN on three strongly magnetic metals, the net moment's fall with pressure was within 12% of the measured one in two of them, but three times too small in YFe₂, and in 29 crystals whose d ln m/d ln V was 1 or more, another meta-GGA found no magnetic order in half, and typically differed by a factor of two in the rest."}, "caution": "The crystal's structure or ground state is in some doubt; see the notes after the results.", "structure": {"cell": {"a": 3.715, "c": 10.147}, "sites": [["Ni", "2e", 0, 0.5, 0.5], ["Ni", "2g", 0, 0, 0.3231], ["Ni", "4i", 0, 0.5, 0.1357], ["In", "2h", 0.5, 0.5, 0.3176], ["As", "1a", 0, 0, 0]], "relaxed_in": "r²SCAN", "starting_structure": "a guess, made by putting other elements into another crystal's structure, and relaxing or resizing it with learned potentials"}, "values": {"log_moment_slope_with_log_volume": 5.49, "hydrostatic_bulk_modulus_GPa": 173}, "ground_state": {"method": "r²SCAN", "program": "dft", "energy_above_hull_meV_per_atom": 33, "magnetic_order": "ferromagnetic", "kind_of_order_is_decided_in_this_method": false}, "notes_on_the_results": {"notes": ["With 2% less and more volume (steps of 0.02 in ln V), and the shape and atoms relaxed, in the same magnetic order, the pressure changes by +3.63 and −3.29 GPa, which is a bulk modulus of 173 GPa. Each 1% of volume changes a by 0.33% and c by 0.33%.", "The integral of the spin density's size, which is 0.08 μB per atom, changes by −10.64% when squeezed and by +11.32% when stretched, so d ln m/d ln V is 5.49. The net moment changes by −0.045 and +0.044 μB per formula unit.", "The remaining notes are on the crystal's structure and ground state.", "The magnetic order is undecided, since the lowest states are too close to rank with confidence. DFT often gives a metal weak moments that the real one lacks, so this one's may not be real."]}, "run_times": {"this_property": ["r²SCAN relaxation in a fixed cell, 7 runs (11 atoms, 600 k-points, spin-polarised): from 14 s (2 steps) to 40 s (4 steps) on 16 vCPUs, summing to 3.0 min."]}}